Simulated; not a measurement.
{"formula": "Ti2Pd5Pt", "space_group": "Pbam", "property": "relaxed structure and formation energy", "method": {"name": "r²SCAN", "program": "dft", "known_error": "On alloys and other crystals with few anions or none in our tests, it missed measured formation enthalpies by 0.05 eV per atom and volumes by 1.5% on average. Its competing phases and elements may have used any of our builds. Put on one zero, their energies agreed within 0.13 meV per atom in nine of ten, but about one magnetic run in fifty ended in another state."}, "notes": ["A learned potential took the relaxation's first steps, and DFT finished it. No distortion of lower symmetry was looked for, except any that an order of spins or orbitals brings, so the crystal may be unstable against one.", "The values with spin–orbit coupling rest on a further run, with no atom moved. All the others leave it out.", "The hull is built from a list of measured and predicted phases of these elements, in the same method. Most of those were relaxed by a learned potential and then loosely by DFT, which in a few left the potential's cell as it was.", "In our tests the cohesive energies of 22 transition metals missed by 0.4 eV per atom on average, and a compound carries its elements' errors in proportion.", "The states at the Fermi level are averaged over about 0.1 eV.", "A label such as Pd1 counts that element's sites, in the structure's order.", "The formation energy is relative to ω-Ti (lower in r²SCAN than its usual form), fcc Pd (ferromagnetic in r²SCAN, unlike the real metal; the moments lower that metal by about 10 meV per Pd atom) and fcc Pt.", "Our list of phases has no other structure of this formula, so none was compared."], "values": {"formation_energy_eV_per_atom": -0.707, "energy_above_hull_meV_per_atom": 11, "cohesive_energy_eV_per_atom": 5.15, "band_gap_eV": 0.0, "states_at_fermi_level_per_eV_per_atom": 0.29, "unenhanced_sommerfeld_coefficient_mJ_per_K2_per_mol_of_atoms": 0.67, "density_g_per_cm3": 11.54, "volume_Å3_per_atom": 14.8, "magnetic_order": "none", "formation_energy_with_spin_orbit_eV_per_atom": -0.702, "band_gap_with_spin_orbit_eV": 0.0, "states_at_fermi_level_with_spin_orbit_per_eV_per_atom": 0.29, "dimensions_of_bonding": 3, "is_polar": false, "nearest_neighbours_Å": {"Ti–Pt": 2.73, "Pd–Pd": 2.75}, "neighbours": {"Ti": "2 Pt at 2.73 Å and 10 Pd (1 at 2.75, 6 at 2.76 and 3 at 2.77 Å) [cuboctahedron]", "Pd1": "6 Pd (4 at 2.75 and 2 at 2.76 Å), 2 Pt at 2.76 Å and 4 Ti at 2.76 Å [cuboctahedron]", "Pd2": "6 Pd at 2.75 Å, 4 Ti (1 at 2.75, 2 at 2.76 and 1 at 2.77 Å) and 2 Pt at 2.77 Å [cuboctahedron]", "Pd3": "7 Pd (4 at 2.75 and 3 at 2.76 Å), 4 Ti (2 at 2.76 and 2 at 2.77 Å) and 1 Pt at 2.76 Å [cuboctahedron]", "Pt": "4 Ti at 2.73 Å and 8 Pd (4 at 2.76 and 4 at 2.77 Å) [cuboctahedron]"}, "shortest_distances_of_other_pairs_Å": {"Ti–Ti": 3.83, "Pt–Pt": 3.88}, "lowest_mixture_of_other_formulas": [{"formula": "Ti4Pd9Pt3", "space_group": "Pm", "share_of_atoms": 0.667, "formation_energy_eV_per_atom": -0.748, "structure_is_from": "our own calculations"}, {"formula": "TiPd3", "space_group": "P6_3/mmc", "share_of_atoms": 0.333, "formation_energy_eV_per_atom": -0.658, "structure_is_from": "the Materials Project"}], "energy_above_that_mixture_meV_per_atom": 11}, "structure": {"cell": {"a": 5.521, "b": 11.043, "c": 3.885}, "sites": [["Ti", "4g", 0.2436, 0.3764, 0], ["Pd", "2b", 0, 0, 0.5], ["Pd", "4g", 0.2458, 0.1261, 0], ["Pd", "4h", 0.0049, 0.75, 0.5], ["Pt", "2d", 0, 0.5, 0.5]], "relaxed_in": "r²SCAN", "before_relaxation": {"source": "a calculated one from the Alexandria database", "space_group": "Pbam", "cell": {"a": 5.566, "b": 11.136, "c": 3.916}, "sites": [["Ti", "4g", 0.2435, 0.3765, 0], ["Pd", "2b", 0, 0, 0.5], ["Pd", "4g", 0.2464, 0.1258, 0], ["Pd", "4h", 0.0043, 0.7499, 0.5], ["Pt", "2d", 0, 0.5, 0.5]]}}, "notes_on_the_results": {"notes": ["The relaxed crystal is itself among the listed phases, one from Alexandria.", "No lower state came from starting with parallel spins.", "It has no gap, as the valence and conduction bands overlap, by at least 0.49 eV.", "With spin–orbit coupling it has no gap, as the valence and conduction bands overlap by at least 0.47 eV. Without it there is none, as they overlap by at least 0.49 eV. The two overlaps come from different k-points, so a change in them needn't all be the coupling's."]}, "run_times": {"relaxation_and_ground_state": ["The learned potential PET-MAD, first guess at the structure, which DFT may not use (16 atoms): 17 s on 4 vCPUs (Intel Xeon).", "r²SCAN single point, 2 runs (16 atoms): 24 s (140 k-points, light settings) and 39 s (32 k-points, spin-polarised) on 4 vCPUs (Intel Xeon).", "r²SCAN single point, 3 runs (16 atoms): from 7 s to 29 s (both of those: 140 k-points, spin-polarised, light settings) on 16 vCPUs, summing to 48 s.", "r²SCAN relaxation (16 atoms, 180 k-points, 5 steps): 15 s on 16 vCPUs (Intel Xeon).", "r²SCAN single point with band energies, 3 runs (16 atoms, 180 k-points): from 7 s (bands at 24 k-points) to 48 s (bands at 564 k-points) on 16 vCPUs, summing to 91 s.", "r²SCAN single point with density of states (16 atoms, 108 k-points, 864-point k-mesh for the density of states): 29 s on 16 vCPUs (Intel Xeon).", "r²SCAN+SOC single point with density of states (16 atoms, 108 k-points, 864-point k-mesh for the density of states): 1.9 min on 16 vCPUs (Intel Xeon).", "r²SCAN+SOC single point with band energies (16 atoms, 108 k-points, bands at 16 k-points): 53 s on 16 vCPUs (Intel Xeon).", "Together these used 99 vCPU-minutes."]}}